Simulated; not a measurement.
{"material": "amorphous Ge₀.₈Hf₀.₂O₂ on GaN", "family": "amorphous insulators on GaN and silicon carbide", "design": {"channel": "GaN", "host": "Ge", "guest": "Hf", "share": 0.2, "nitrogen": 0}, "what": "one cell of amorphous Ge₀.₈Hf₀.₂O₂", "formula": "Hf7Ge28O70", "method": "Quenched from the melt with the learned potential PET-MAD, which also gave the vibrations, and relaxed with its cell in r²SCAN (our DFT code). The gap with vibrations is from one snapshot, so its difference from the gap at rest is noisy. A gap is at Γ. It passes over one filled level for every 20 anions, and up to as many empty ones that are spread over fewer than ten atoms. The optical permittivity is from r²SCAN in VASP.", "check_against_measurements": {"summary": "Barriers for holes were compared with 18 photoemission values from three groups, mostly of simple oxides on GaN. A change of insulator within one group's values was 0.63 eV off, against 1.03 eV for predicting no change, but among the metal oxides alone it was hardly better than predicting no change. Barriers for electrons failed the same check (1.6 eV off, no better than no change), and oxynitrides, the interface's own dipole and the other properties are unchecked.", "properties": {"barrier for holes": {"bar": "missed, with an error in a change of 0.63 eV, where 0.5 was allowed and predicting no change gives 1.03", "least_change_taken_as_resolved": "0.65 eV"}}, "failed": {"barrier for electrons": "an error in a change of 1.63 eV, against a bar of 0.50 and 1.60 for predicting no change"}}, "known_limit": "Against 12 measured cases on GaN and SiC, ten of this method's conduction edges were within about 0.8 eV, as often high as low. MgO's was about 3 eV too low, and that of an oxide of Al and Ti 1.5 eV too high. So a change in the barrier for electrons between insulators was no better than predicting none.", "caveats": ["By our own rule, a cell is partly crystallised if its cations' strongest Bragg peak is over half a perfect crystal's. Glassy ones have 0.15 to 0.4 of it, and some lie between.", "The hybrid's gaps of these glasses can miss those of real films by about 2 eV either way. Silica's is 9.9 eV against a measured 8.9 (Afanas'ev and Stesmans, 2000), and MgO's barriers on GaN are 2.3 eV for holes and 0.1 for electrons, against a measured 1.2 and 2.8 (Supardan and colleagues, 2019)."], "quench_ps": 14.1, "partly_crystallised": false, "density_g_cm3": 4.16, "optical_permittivity_zz": 2.715, "gap_ev": {"r2scan": 3.861, "hse06": 5.029, "dielectric_dependent_pbe0": 7.028, "dielectric_dependent_pbe0_with_vibrations": 6.679}, "cations": {"Ge": {"anions_around": 4.107, "median_bond_angstrom": 1.749}, "Hf": {"anions_around": 5.571, "median_bond_angstrom": 2.069}}, "largest_force_left_ev_angstrom": 0.041, "structure_from_learned_potential": {"lattice_angstrom": [[12.098, 0.0, 0.0], [0.0, 12.098, 0.0], [0.0, 0.0, 12.098]], "sites_fractional": [["O", 0.8941, 0.6194, 0.9131], ["Ge", 0.2721, 0.0944, 0.5224], ["Ge", 0.0668, 0.064, 0.2684], ["O", 0.481, 0.4778, 0.9852], ["Ge", 0.4839, 0.7229, 0.6304], ["Ge", 0.0387, 0.4513, 0.4265], ["O", 0.6788, 0.4382, 0.7647], ["O", 0.3702, 0.0217, 0.5969], ["O", 0.5414, 0.015, 0.0454], ["O", 0.4988, 0.0768, 0.2802], ["O", 0.6732, 0.3885, 0.0015], ["O", 0.1408, 0.3476, 0.1497], ["O", 0.6401, 0.9008, 0.221], ["Hf", 0.0083, 0.0374, 0.549], ["O", 0.8689, 0.1276, 0.595], ["Hf", 0.7034, 0.2316, 0.0152], ["Ge", 0.1801, 0.2837, 0.5953], ["Ge", 0.3789, 0.5552, 0.0559], ["Ge", 0.4509, 0.0953, 0.964], ["Ge", 0.5629, 0.3248, 0.4513], ["O", 0.4579, 0.6651, 0.1133], ["O", 0.3608, 0.6663, 0.5702], ["O", 0.004, 0.5236, 0.546], ["O", 0.928, 0.9182, 0.4747], ["O", 0.9494, 0.2932, 0.7863], ["Ge", 0.1408, 0.5786, 0.9634], ["Ge", 0.6842, 0.463, 0.1222], ["O", 0.4823, 0.0588, 0.8297], ["O", 0.8637, 0.2109, 0.0225], ["Hf", 0.4922, 0.9802, 0.6904], ["O", 0.0335, 0.1165, 0.3938], ["O", 0.858, 0.806, 0.2717], ["O", 0.5965, 0.1861, 0.4562], ["O", 0.5164, 0.2288, 0.9966], ["O", 0.7649, 0.5772, 0.0954], ["Ge", 0.9243, 0.7965, 0.4009], ["O", 0.8977, 0.8273, 0.8448], ["Ge", 0.4038, 0.1848, 0.3102], ["Ge", 0.5279, 0.624, 0.2343], ["O", 0.7544, 0.0208, 0.3777], ["O", 0.0804, 0.4676, 0.8919], ["O", 0.3008, 0.1071, 0.3788], ["O", 0.4757, 0.8232, 0.7309], ["Ge", 0.077, 0.3345, 0.8386], ["Ge", 0.5948, 0.3412, 0.6985], ["O", 0.6731, 0.6516, 0.8756], ["O", 0.0233, 0.9676, 0.6979], ["O", 0.1307, 0.9352, 0.2658], ["O", 0.7604, 0.788, 0.057], ["Ge", 0.1678, 0.4796, 0.1929], ["O", 0.5086, 0.7959, 0.5018], ["O", 0.1002, 0.3353, 0.4863], ["O", 0.8395, 0.0507, 0.8154], ["O", 0.1423, 0.139, 0.5969], ["O", 0.2967, 0.802, 0.3687], ["Ge", 0.9188, 0.6289, 0.5942], ["O", 0.4825, 0.3212, 0.7887], ["Ge", 0.6851, 0.5809, 0.7489], ["Ge", 0.4528, 0.3475, 0.9276], ["O", 0.3489, 0.2274, 0.1873], ["O", 0.0172, 0.9983, 0.941], ["O", 0.759, 0.359, 0.1934], ["Ge", 0.7948, 0.3595, 0.3339], ["O", 0.9155, 0.4338, 0.3511], ["O", 0.1311, 0.5096, 0.3312], ["O", 0.1024, 0.5755, 0.1033], ["O", 0.0668, 0.761, 0.3961], ["O", 0.8595, 0.695, 0.4804], ["O", 0.6342, 0.0044, 0.617], ["O", 0.4528, 0.3138, 0.3587], ["Ge", 0.5858, 0.025, 0.1814], ["Hf", 0.242, 0.2373, 0.0699], ["Ge", 0.9753, 0.7072, 0.8295], ["O", 0.1018, 0.2342, 0.9453], ["O", 0.6823, 0.403, 0.4125], ["O", 0.5689, 0.487, 0.205], ["O", 0.3114, 0.2413, 0.5542], ["O", 0.6918, 0.241, 0.6483], ["O", 0.7004, 0.214, 0.8602], ["O", 0.5275, 0.3842, 0.5774], ["O", 0.1716, 0.9637, 0.4962], ["O", 0.0066, 0.6942, 0.6888], ["O", 0.928, 0.0648, 0.1977], ["Ge", 0.9496, 0.9594, 0.8189], ["Ge", 0.8082, 0.1021, 0.2747], ["Ge", 0.7742, 0.6646, 0.9798], ["Hf", 0.8225, 0.1972, 0.7528], ["O", 0.3124, 0.5001, 0.1727], ["O", 0.2849, 0.5918, 0.9537], ["O", 0.7036, 0.1193, 0.1675], ["O", 0.3135, 0.3342, 0.9571], ["O", 0.8219, 0.2199, 0.3597], ["O", 0.575, 0.618, 0.6645], ["Ge", 0.1687, 0.8653, 0.3881], ["Ge", 0.3951, 0.7247, 0.4389], ["O", 0.1018, 0.7011, 0.8977], ["O", 0.1704, 0.3395, 0.7271], ["Ge", 0.7321, 0.7914, 0.2008], ["O", 0.6533, 0.6886, 0.2642], ["Hf", 0.716, 0.1012, 0.5201], ["Hf", 0.9993, 0.129, 0.0287], ["O", 0.3144, 0.1004, 0.9958], ["O", 0.4433, 0.6219, 0.3499], ["O", 0.8103, 0.5959, 0.6816], ["O", 0.1204, 0.1268, 0.1476]]}, "structure_after_r2scan": {"lattice_angstrom": [[11.798, 0.153, 0.147], [0.153, 12.803, -0.229], [0.147, -0.229, 11.644]], "sites_fractional": [["O", 0.8796, 0.6295, 0.8925], ["Ge", 0.2678, 0.0955, 0.5212], ["Ge", 0.0729, 0.0605, 0.2492], ["O", 0.4934, 0.4778, 0.0277], ["Ge", 0.4505, 0.7328, 0.6635], ["Ge", 0.0127, 0.4422, 0.4268], ["O", 0.6856, 0.4554, 0.7417], ["O", 0.3651, 0.0266, 0.5984], ["O", 0.5162, 0.0019, 0.0466], ["O", 0.5069, 0.0768, 0.2879], ["O", 0.6433, 0.3647, 0.9824], ["O", 0.1495, 0.3636, 0.1536], ["O", 0.6421, 0.9022, 0.2204], ["Hf", 0.0096, 0.02, 0.5462], ["O", 0.8706, 0.1075, 0.6102], ["Hf", 0.7114, 0.2237, 0.0332], ["Ge", 0.1648, 0.2786, 0.5842], ["Ge", 0.3787, 0.5622, 0.0821], ["Ge", 0.4491, 0.0945, 0.9587], ["Ge", 0.5594, 0.313, 0.4507], ["O", 0.4618, 0.6669, 0.1337], ["O", 0.3286, 0.7027, 0.5813], ["O", 0.9521, 0.4994, 0.5534], ["O", 0.9264, 0.8992, 0.488], ["O", 0.9364, 0.3105, 0.7956], ["Ge", 0.1415, 0.5758, 0.9696], ["Ge", 0.6402, 0.461, 0.1014], ["O", 0.4909, 0.0539, 0.8209], ["O", 0.8744, 0.2134, 0.0427], ["Hf", 0.4872, 0.9655, 0.6831], ["O", 0.0163, 0.0883, 0.3836], ["O", 0.8672, 0.8151, 0.2628], ["O", 0.5908, 0.1828, 0.4722], ["O", 0.524, 0.2104, 0.0064], ["O", 0.7388, 0.554, 0.0669], ["Ge", 0.94, 0.7949, 0.3907], ["O", 0.9274, 0.8417, 0.8508], ["Ge", 0.4017, 0.1767, 0.3078], ["Ge", 0.5391, 0.6337, 0.2563], ["O", 0.7673, 0.0328, 0.3794], ["O", 0.0831, 0.4659, 0.9024], ["O", 0.2943, 0.1039, 0.3719], ["O", 0.4538, 0.8317, 0.7663], ["Ge", 0.0711, 0.3422, 0.8406], ["Ge", 0.6059, 0.3474, 0.6973], ["O", 0.6486, 0.6529, 0.8689], ["O", 0.0561, 0.9559, 0.6926], ["O", 0.1601, 0.9487, 0.2381], ["O", 0.7543, 0.7705, 0.0543], ["Ge", 0.1606, 0.489, 0.2065], ["O", 0.4962, 0.8161, 0.5429], ["O", 0.0799, 0.3295, 0.4775], ["O", 0.9253, 0.0793, 0.8483], ["O", 0.1281, 0.1417, 0.5889], ["O", 0.3215, 0.8242, 0.3561], ["Ge", 0.899, 0.6266, 0.5835], ["O", 0.5013, 0.3258, 0.8006], ["Ge", 0.6595, 0.5892, 0.7327], ["Ge", 0.4865, 0.3416, 0.9495], ["O", 0.3499, 0.2138, 0.1808], ["O", 0.0776, 0.9857, 0.9547], ["O", 0.7255, 0.3541, 0.1688], ["Ge", 0.7871, 0.3493, 0.3057], ["O", 0.9054, 0.4244, 0.3258], ["O", 0.1116, 0.5129, 0.3493], ["O", 0.0955, 0.579, 0.114], ["O", 0.0875, 0.7803, 0.3633], ["O", 0.8933, 0.6799, 0.4483], ["O", 0.636, 0.9978, 0.6155], ["O", 0.4526, 0.3004, 0.3519], ["Ge", 0.5831, 0.017, 0.1757], ["Hf", 0.2441, 0.2501, 0.0654], ["Ge", 0.9754, 0.7126, 0.8278], ["O", 0.1053, 0.2421, 0.9376], ["O", 0.6838, 0.3782, 0.4111], ["O", 0.5785, 0.5016, 0.2361], ["O", 0.3025, 0.236, 0.5475], ["O", 0.7071, 0.2455, 0.6586], ["O", 0.7186, 0.1767, 0.8754], ["O", 0.5244, 0.3791, 0.5799], ["O", 0.1764, 0.9667, 0.4857], ["O", 0.9917, 0.6842, 0.6801], ["O", 0.9359, 0.0453, 0.1742], ["Ge", 0.0052, 0.9558, 0.8309], ["Ge", 0.8199, 0.0948, 0.2624], ["Ge", 0.754, 0.6542, 0.9715], ["Hf", 0.8392, 0.1924, 0.763], ["O", 0.3063, 0.5209, 0.2036], ["O", 0.2912, 0.5843, 0.9669], ["O", 0.7053, 0.1017, 0.1565], ["O", 0.3407, 0.3458, 0.9777], ["O", 0.8373, 0.2214, 0.3162], ["O", 0.526, 0.6161, 0.6771], ["Ge", 0.1854, 0.8809, 0.3634], ["Ge", 0.3935, 0.7516, 0.4548], ["O", 0.1034, 0.6862, 0.8944], ["O", 0.1592, 0.343, 0.7178], ["Ge", 0.7353, 0.7949, 0.2027], ["O", 0.6645, 0.6999, 0.2764], ["Hf", 0.7134, 0.0995, 0.5307], ["Hf", 0.0097, 0.126, 0.0081], ["O", 0.3072, 0.1204, 0.9709], ["O", 0.4589, 0.6449, 0.3825], ["O", 0.7619, 0.6408, 0.6427], ["O", 0.1186, 0.1456, 0.1438]]}, "run_times": ["r²SCAN and HSE06 on the channel's crystal in our DFT code (4 atoms): 11 s on 16 vCPUs (Intel Xeon).", "melt, quench and vibrations of the glass with PET-MAD, 6 runs (105 atoms): 1,583 to 1,987 s each on 4 vCPUs (AMD EPYC).", "r²SCAN relaxation of the glass in our DFT code, 6 runs (105 atoms): 256 to 707 s each on 16 vCPUs (Intel Xeon).", "levels of the glass in our DFT code, once with HSE06 and twice with dielectric-dependent PBE0, 6 runs (105 atoms): 606 to 902 s each on 16 vCPUs (Intel Xeon).", "melt and quench of the insulator on the channel with PET-MAD, 10 runs (297 atoms): 825 to 1,916 s each on 16 vCPUs (AMD EPYC, Intel Xeon).", "r²SCAN relaxation of the stack in our DFT code, 10 runs (387 atoms): 425 to 1,431 s each on 16 vCPUs (Intel Xeon)."]}